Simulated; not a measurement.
{"formula": "Sr3CoTaO7", "space_group": "Fmm2", "property": "magnetic ground state among collinear orders", "method": {"name": "r²SCAN+U (U = 2.3 eV on Co)", "program": "dft", "known_error": "On oxides and halides with a U in our tests, it told rightly whether a magnet has a net moment or is an antiferromagnet in 158 of 184, missed measured ordered moments by 0.3 μB on average, and gave an order to 10 of 11 that really have none. Its competing phases and elements may have used any of our builds. Put on one zero, their energies agreed within 0.13 meV per atom in nine of ten, but about one magnetic run in fifty ended in another state."}, "notes": ["The moments are spins alone, and a site's is that within a sphere whose radius is about 0.4 of its atom's shortest bond.", "A label such as O1 counts that element's sites, in the structure's order.", "The values with spin–orbit coupling rest on a further run, with no atom moved and the spins started along c. All the others leave it out.", "In our tests on oxides, the gap in r²SCAN with a U missed measured ones by 0.5 eV on average, and was about as often too wide as too narrow.", "With a U, an order of the d orbitals can distort a crystal far more than it really does."], "caution": "Some of these results are doubtful; see the notes after them.", "structure": {"cell": {"a": 5.523, "b": 5.582, "c": 21.136}, "sites": [["Sr", "4a", 0, 0, 0], ["Sr", "4a", 0, 0, 0.1634], ["Sr", "4a", 0, 0, 0.3737], ["Co", "4a", 0, 0, 0.5776], ["Ta", "4a", 0, 0, 0.7785], ["O", "4a", 0, 0, 0.4838], ["O", "4a", 0, 0, 0.6886], ["O", "4a", 0, 0, 0.8755], ["O", "8b", 0.25, 0.25, 0.0853], ["O", "8b", 0.25, 0.25, 0.2831]], "relaxed_in": "r²SCAN+U (U = 2.3 eV on Co)", "starting_structure": "a calculated one from the Materials Project"}, "values": {"magnetic_order": "antiferromagnetic", "kind_of_order_is_decided_in_this_method": false, "net_moment_μB_per_formula_unit": 0.0, "site_moments_μB": {"Co": [2.91, -2.91], "O1": [0.15, -0.15]}, "with_spin_orbit": {"sizes_of_spin_moments_μB": {"Co": 2.91, "O": {"from": 0.0, "to": 0.15}}}, "without_it_on_the_same_k_points": {"sizes_of_spin_moments_μB": {"Co": 2.91, "O": {"from": 0.0, "to": 0.15}}}, "list_of_orders": [{"order": "the ground state's order (spins opposed in all of the Co–Co pairs at 3.93 Å, all at 10.84 Å and none at 10.90 Å)", "energy_meV_per_magnetic_atom": -200}, {"order": "spins opposed in all of the Co–Co pairs at 3.93 Å, all at 10.84 Å and all at 10.90 Å", "energy_meV_per_magnetic_atom": -200}, {"order": "spins opposed in half of the Co–Co pairs at 3.93 Å, half at 10.84 Å and half at 10.90 Å", "energy_meV_per_magnetic_atom": -13.2}, {"order": "parallel spins (2.1 μB on Co)", "energy_meV_per_magnetic_atom": 0}]}, "ground_state": {"method": "r²SCAN+U", "program": "dft", "energy_above_hull_meV_per_atom": 40}, "notes_on_the_results": {"notes": ["By their coarse meshes of k-points, the list's energies can be several meV off.", "The crystal's structure is within 0.1 Å of space group I4mm.", "The crystal's relaxation began in space group P4mm with 24 atoms in the primitive cell, and didn't keep that symmetry.", "Another structure of this formula, one from the Materials Project in space group Aea2, lies 14 meV per atom below the crystal.", "Spins are opposed in all of the Co–Co pairs at 3.93 Å and in none at 5.52 Å. The pairs that O bridges at over 140° are Co–O–Co at 3.93 Å (170°), all opposed.", "This is the lowest state found from 22 collinear starts. The list's distances and energies, per Co, are from rougher runs with fewer k-points, on one structure close to the final one. With the two compared states relaxed and with the full k-points, this state lies 180 meV per Co below parallel spins. The list leaves out further states, from +0.4 up. In the list, the states at −13.2 and 0 are metals.", "The electrons with a U may settle in several states, and this is the lowest that a search found in this cell. The orbitals with a U have less symmetry than the starting structure, and the atoms were free to follow. A run that starts from free atoms' orbitals, with high parallel spins, ends instead in a metal. That lies 7 meV per atom above the lowest state that a search of the orbitals finds, with both on a starting guess that a learned potential had relaxed and DFT hadn't."]}}